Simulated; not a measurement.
{"title": "Selective deposition: a molecule's loss from a full layer of BuPO₃H₂ [butylphosphonic acid] on methylated amorphous SiO₂ (a model of SiOCH), with 2.8 Si–CH₃ and 1.4 OH per nm², by heat", "notation": "A star marks what is bound to the surface. Where an atom or a bond is called the face's, it may be the layer's.", "scope": "Only a few sorts of loss were searched, and “the by-product” is whatever leaves the layer. The molecule's going back as it came isn't among them. A step that takes a proton of the face's was tried only for a molecule with one nearby. No other isomer of what leaves was searched.", "series": [{"series": "Selective deposition: a molecule's loss from a layer of BuPO₃H₂ [butylphosphonic acid] on each surface, by heat", "what_changes": "the surface"}, {"series": "Selective deposition: a molecule's loss from a layer of each inhibitor on methylated amorphous SiO₂ (a model of SiOCH), with 2.8 Si–CH₃ and 1.4 OH per nm², by heat", "what_changes": "the inhibitor"}], "method": {"slab": "The slab was cut from a glass that the learned potential PET-MAD-S 1.6 quenched from the melt, and that r²SCAN+rVV10 relaxed to zero stress. Its lower part is held, and the cut bonds there are capped with H or OH. That potential chose which silanols to condense, and CH₃ then took the place of four of the six OH that were left. One OH lies in the open, and the other is sheltered, on a Si that also bears a CH₃. r²SCAN+rVV10 relaxed that, and found none of a learned potential's annealed forms lower. It carries a layer of PC₄H₁₀O₃ from BuPO₃H₂, held by O–Si bonds, in place of some of the face's OH (BuPO₃H₂ + OH* → PC₄H₁₀O₃* + H₂O), with 1 in the cell, or 0.7 per nm². Learned potentials proposed that packing, and it's full by our own criterion. For each sort of loss up to three molecules were tried, from the half that the potential finds better held (or the nearest pairs, for a disulfide), and the easiest is given. A weaker one may go sooner, and the last ones later. For this record DFT relaxed all but the 34 held atoms of the slab's 125 (Si₂₉PC₈H₂₉O₅₈), in a periodic cell of 12.05 by 12.04 Å at 91° (1.45 nm²) that is 27.5 Å high.", "dft": "Plane-wave PAW DFT, with a cutoff of 540 eV (around which the plane waves fade out), the Γ point alone, Gaussian smearing of 0.01 eV and a dipole correction. Each gas is one molecule in a box, at the same cutoff. Structures were converged on r²SCAN+rVV10's own forces, to 0.03 eV/Å unless a doubt says otherwise, by our optimiser, in which a learned potential only chooses the next point. Each energy is then a single point with a search for lower electronic states, magnetic ones included. The values in HSE06-D3(BJ), optB88-vdW, rev-vdW-DF2 and ωB97M-V are such single points on r²SCAN+rVV10's structures, and not those methods' own minima or saddles.", "search_for_reactions": "The sorts of reaction were chosen by rule, from the molecule's groups and the face's sites. Each was searched with the potential PET-MAD (PET-MAD-S 1.6, learned from r²SCAN without spin), with D3(BJ) added, from many conformers at a few sites of each kind, by climbing from half-made bonds and by driving them. DFT followed the likeliest paths of the likeliest sorts, going by their tops and by how firmly their products are held. A product is its own path's, and a lower one may lie at another site. No barrier was searched for between the layer and a path's own start. A lower path, or another reaction altogether, may exist.", "warnings": "The optimiser's points go through the program's interface for dynamics, which can warn of a trajectory's energy whenever the search jumps to an unrelated structure. A real change of electronic state at a given structure shows against its single point, and is then listed as a doubt.", "states": "All of these are r²SCAN+rVV10's, unless a key names another method. An atom's number is its place in the cell, and a bonded neighbour is any atom within about 1.3 times the sum of the covalent radii, which at a saddle can be a mere contact. Energies count from the surface before the step, with any arriving gas far away. An imaginary wavenumber is from DFT's curvature along a direction that the optimiser's model gave, so its size is a lower limit. A slab's gap and edges are those of the whole thin slab at its k-points, surface states and underside included, so they aren't the material's own. Where a molecule has no bound empty level, its LUMO is a state of its box. The dipole is the whole cell's, and is positive where its positive end is on top. Positions are those of the molecule and the atoms that hold it, with the vacuum along +z."}, "known_errors": ["This method's transition states missed our check against measurements: r²SCAN+rVV10 put 18 of 19, mostly of small molecules on silicon and metals, lower against the gas than experiments do, and was off by 0.38 eV on average (76% of their mean size, or 3.7 decades in a rate at 250 °C), and rev-vdW-DF2 by 0.30 eV (59%). A second check judged r²SCAN+rVV10's mean errors by pass marks that we fixed beforehand. Its measurements are mostly of small molecules, and its desorptions mostly of weakly bound ones, near 200 K. The 55 free-energy barriers to desorption from metals were 22% off, mostly too high, which passes, but is no better than guessing one value for all (rev-vdW-DF2 was 30% off, mostly too low, and misses). Without Au and Ag r²SCAN+rVV10's error is 32%, which would miss. The 31 on bare oxides and graphite were 18% off, which passes (rev-vdW-DF2 was 29% off, and misses). The 20 prefactors of desorption were 1.5 decades off, mostly too high, which only just passes, but is no better than guessing one value for all. The 16 free-energy barriers to a first reaction on metals were 26% off, mostly too low, which misses (rev-vdW-DF2 was 26% off, mostly too low, and misses). The 14 free-energy barriers to a layer's decomposition on metals were 51% off, mostly too high, which misses, and is no better than guessing one value for all (rev-vdW-DF2 was 50% off, and misses). The worst was four times too high, in a perfect layer that left its fragments no free site, and 3 more layers gave no value. The 10 chances that a precursor reacts at a collision were 4.2 decades off, too high in 8, which misses, and is no better than guessing one value for all (rev-vdW-DF2 was 4.0 decades off, too high in 8, and misses). About half of those references are our estimates from the dose that saturates a face, whereas the calculation is for its best site. The 12 chances that H₂ or CH₄ reacts at a collision with a metal were 1.6 decades off, too high in 12, which passes (rev-vdW-DF2 was 1.0 decades off, too high in 10, and passes). The 43 full layers' densities were 27% off, which misses. On metals the outcome was right for 42 of 43 molecules that react on heating, and 18 of 27 that leave whole, which misses. Another 5 of its slowest cases hadn't ended. No rate was checked for a precursor of Mo, Ru or Hf, on a native oxide, or for any precursor on a layer.", "Outside the rates, energies are electronic ones, extrapolated to no smearing, with no zero-point, thermal or entropy terms and no spin–orbit coupling. They hold for this slab and coverage, and the slab's size wasn't varied for this case.", "The layer is one small, perfect patch, and its neighbours' rearranging adds noise to every energy. A molecule beside a gap, a step or an earlier loss may go much sooner. One that has made further bonds to the face or to its neighbours, which this layer leaves out, may go much later.", "These are calculated steps on ideal slabs, and no forecast of whether or where a film grows, even where the methods agree. A rule that we built on such steps called 22 of 50 published cases of selective deposition rightly (44%), where always saying “no selectivity” gets 25.", "The SiOCH slab may not be in its lowest form. "], "doubts": ["This is one patch of 1.5 nm² of one glass, whose sites differ from each other and from other patches'. It has strained small rings, and hollows about 5 Å deep. Its methyls are all on top, where a real low-k film also has them inside, and often pores."], "reactions": [{"sort": "leaving with a proton of the face's", "equation": "C₄H₁₀O₃P* + H* → BuPO₃H₂", "reacting_bonds": {"where_the_path's_search_began": "with the proton of an OH bonded to one Si, for the first molecule that was tried", "bonds_to_form": ["H107–O113", "O106–Si71"], "bonds_to_break": ["O106–H107", "O113–Si71"]}, "outcome": "One saddle was found on the path. After that the atoms had to be dragged into the product's bonding, and fell out of it when they were let go, so the path's end is no minimum. The path's end lies 1.92 eV above the saddle. Another proposed path has a saddle 0.27 eV lower in r²SCAN+rVV10, but was passed over, as its product was poorer or its other stages higher or not found.", "doubts": ["Some of these results are doubtful; see the notes after them."], "notes": ["Where two minima follow each other on the path, the saddle between them wasn't located. They can differ in conformation or in bonding."], "states": [{"state": "the path's start", "is": "a minimum", "energy_eV": 0.2, "lengths_Å": {"H107–O113": 3.55, "O106–Si71": 3.73, "O106–H107": 0.96, "O113–Si71": 1.65}}, {"state": "the saddle", "is": "a saddle", "energy_eV": 1.35, "lengths_Å": {"H107–O113": 2.47, "O106–Si71": 3.71, "O106–H107": 0.96, "O113–Si71": 1.94}, "angles_deg": {"O106–H107–O113": 136, "Si71–O113–H107": 100, "H107–O106–Si71": 64, "O113–Si71–O106": 60}, "imaginary_wavenumber_per_cm": 109, "bonded_neighbours_Å": {"Si71": "O65 1.61, O78 1.64, O66 1.67, O114 1.90, O113 1.94", "O106": "H107 0.96, Si72 1.64", "H107": "O106 0.96", "O113": "P112 1.54, Si71 1.94"}, "bader_charges_e": {"Si71": 3.33, "O106": -1.44, "H107": 0.61, "O113": -1.59}, "gap_eV": {"r²SCAN+rVV10": 6.12, "HSE06-D3(BJ)": 6.92}, "dipole_e_Å": 0.6, "other_bonds_since_the_reactants": "Si71–O114 formed"}, {"state": "intermediate 1", "is": "a minimum", "energy_eV": -0.08, "lengths_Å": {"H107–O113": 1.82, "O106–Si71": 3.68, "O106–H107": 0.98, "O113–Si71": 3.33}, "bonded_neighbours_Å": {"Si71": "O65 1.60, O78 1.61, O66 1.63, O114 1.64", "O106": "H107 0.98, Si72 1.63", "H107": "O106 0.98", "O113": "P112 1.48"}, "bader_charges_e": {"Si71": 3.36, "O106": -1.49, "H107": 0.65, "O113": -1.54}, "gap_eV": {"r²SCAN+rVV10": 6.29, "HSE06-D3(BJ)": 7.23}, "dipole_e_Å": 0.24, "other_bonds_since_the_reactants": "Si71–O114 formed"}, {"state": "the path's end", "is": "no minimum, but the point to which the atoms were dragged", "energy_eV": 3.27, "lengths_Å": {"H107–O113": 0.98, "O106–Si71": 2.14, "O106–H107": 2.17, "O113–Si71": 3.61}, "other_bonds_since_the_reactants": "Si71–O114 and Si74–O106 formed"}, {"state": "the leaving gas", "is": "a molecule of PC₄H₁₁O₃", "lengths_Å": {"H107–O113": 0.96}, "bonded_neighbours_Å": {"H107": "O113 0.96", "O113": "H107 0.96, P112 1.60"}, "bader_charges_e": {"H107": 0.61, "O113": -1.39}, "homo_lumo_gap_eV": {"r²SCAN+rVV10": 6.69, "HSE06-D3(BJ)": 7.23}}], "notes_on_the_results": {"doubts": ["The surface after the step isn't the equation's product, since O106–Si71 parted again as it relaxed."]}}], "rates": {"about": "Rates are by transition-state theory, from each named method's energies on r²SCAN+rVV10's structures, with a value for each temperature. The spread is the range of the methods' logarithms. rev-vdW-DF2 and optB88-vdW are close kin, so their agreement shows little. Gases are ideal, with their translation, rigid rotation, symmetry number and spin. Every site is taken to cover 0.2 nm², to match the calculated one, to ignore its neighbours and to trap each molecule that strikes it while it's empty. Desorption follows from that by detailed balance. “At once” marks a constant over kT/h, about 10¹³ s⁻¹, where this theory fails and no spread is given. A reaction's rate is how fast an unreacted site is converted for good, if that were its only reaction. A layer's group that leaves as a molecule counts as lost only once it's in the gas. Tunnelling, other conformers and a weakly bound molecule's free gliding are left out, so the spread isn't the whole error. These are single steps on an ideal face, and not rates of growth.", "celsius": [150, 250, 350, 450], "reactions": [{"equation": "C₄H₁₀O₃P* + H* → BuPO₃H₂", "note": "No path was found, so it has no rate."}]}, "run_times": ["r²SCAN+rVV10 relaxation, with the learned potential PET-MAD choosing the steps, 2 runs (106 to 125 atoms): 52 to 152 s each on 16 vCPUs (AMD EPYC).", "r²SCAN+rVV10 single point, with a search for lower electronic states, 6 runs (106 to 125 atoms): 64 to 101 s each on 16 vCPUs (AMD EPYC).", "search for the step's paths with the learned potential PET-MAD and D3(BJ) (125 atoms): 5,285 s on 32 vCPUs (AMD EPYC).", "r²SCAN+rVV10 search for saddles and their ends in the DFT code, with the learned potential PET-MAD choosing the steps (125 atoms): 1,886 s on 16 vCPUs (AMD EPYC).", "r²SCAN+rVV10 relaxation of a molecule in the DFT code, with the learned potential PET-MAD choosing the steps (19 atoms): 78 s on 8 vCPUs (AMD EPYC).", "r²SCAN+rVV10 single point of a molecule in the DFT code, with a search for lower electronic states (19 atoms): 83 s on 8 vCPUs (AMD EPYC).", "search for the lowest product with the learned potential PET-MAD and D3(BJ) (125 atoms): 340 s on 32 vCPUs (AMD EPYC).", "rev-vdW-DF2 single point of a molecule in the DFT code, with a search for lower electronic states (19 atoms): 62 s on 8 vCPUs (AMD EPYC).", "optB88-vdW single point of a molecule in the DFT code, with a search for lower electronic states (19 atoms): 67 s on 8 vCPUs (AMD EPYC).", "HSE06-D3(BJ) single point of a molecule in the DFT code, with a search for lower electronic states (19 atoms): 12 s on one H200.", "ωB97M-V single point of a molecule in the DFT code, with a search for lower electronic states (19 atoms): 14 s on one H200.", "rev-vdW-DF2 single point, with a search for lower electronic states (125 atoms): 61 s on 16 vCPUs (AMD EPYC).", "optB88-vdW single point, with a search for lower electronic states (125 atoms): 50 s on 16 vCPUs (AMD EPYC).", "HSE06-D3(BJ) single point, with a search for lower electronic states (125 atoms): 13 s on one H200.", "ωB97M-V single point, with a search for lower electronic states (125 atoms): 33 s on one H100.", "rev-vdW-DF2 single points on 3 structures in the DFT code, with a search for lower electronic states (125 atoms): 189 s on 16 vCPUs (AMD EPYC).", "optB88-vdW single points on 3 structures in the DFT code, with a search for lower electronic states (125 atoms): 187 s on 16 vCPUs (AMD EPYC).", "HSE06-D3(BJ) single points on 3 structures in the DFT code, with a search for lower electronic states (125 atoms): 41 s on one H200.", "ωB97M-V single points on 3 structures in the DFT code, with a search for lower electronic states (125 atoms): 88 s on one H200.", "r²SCAN+rVV10 force constants by finite differences in the DFT code, 4 runs (125 atoms): 831 to 1,221 s each on 16 vCPUs (AMD EPYC, Intel Xeon)."]}